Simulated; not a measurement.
{"formula": "ZrCu4Zn5", "space_group": "P4/mmm", "property": "relaxed structure and formation energy", "method": {"name": "r²SCAN", "program": "dft", "known_error": "On alloys and other crystals with few anions or none in our tests, it missed measured formation enthalpies by 0.05 eV per atom and volumes by 1.5% on average. Its competing phases and elements may have used any of our builds. Put on one zero, their energies agreed within 0.13 meV per atom in nine of ten, but about one magnetic run in fifty ended in another state."}, "notes": ["A learned potential took the relaxation's first steps, and DFT finished it. No distortion of lower symmetry was looked for, except any that an order of spins or orbitals brings, so the crystal may be unstable against one.", "The hull is built from a list of measured and predicted phases of these elements, in the same method. Most of those were relaxed by a learned potential and then loosely by DFT, which in a few left the potential's cell as it was.", "In our tests the cohesive energies of 22 transition metals missed by 0.4 eV per atom on average, and a compound carries its elements' errors in proportion.", "The states at the Fermi level are averaged over about 0.1 eV.", "A label such as Cu1 counts that element's sites, in the structure's order.", "The formation energy is relative to ω-Zr (lower in r²SCAN than its usual form), fcc Cu and hcp Zn.", "Our list of phases has no other structure of this formula, so none was compared."], "values": {"formation_energy_eV_per_atom": -0.141, "energy_above_hull_meV_per_atom": 50, "cohesive_energy_eV_per_atom": 3.0, "band_gap_eV": 0.0, "states_at_fermi_level_per_eV_per_atom": 0.37, "unenhanced_sommerfeld_coefficient_mJ_per_K2_per_mol_of_atoms": 0.87, "density_g_per_cm3": 8.21, "volume_Å3_per_atom": 13.6, "magnetic_order": "none", "dimensions_of_bonding": 3, "is_polar": false, "nearest_neighbours_Å": {"Cu–Zn": 2.53, "Zr–Zn": 2.91}, "neighbours": {"Zr": "8 Zn at 2.91 Å and 4 Zr at 2.99 Å", "Cu1": "8 Zn (4 at 2.53 and 4 at 2.54 Å) and 1 Cu at 2.82 Å", "Cu2": "8 Zn at 2.54 Å and 6 Cu (1 at 2.81, 1 at 2.82 and 4 at 2.99 Å)", "Zn1": "8 Cu at 2.54 Å and 6 Zn (2 at 2.81 and 4 at 2.99 Å)", "Zn2": "4 Cu at 2.53 Å, 5 Zn (1 at 2.81 and 4 at 2.99 Å) and 4 Zr at 2.91 Å", "Zn3": "8 Cu at 2.54 Å and 6 Zn (2 at 2.81 and 4 at 2.99 Å)"}, "shortest_distances_of_other_pairs_Å": {"Zr–Cu": 3.4}, "lowest_mixture_of_other_formulas": [{"formula": "ZrCu4Zn8", "space_group": "I4/mmm", "share_of_atoms": 0.411, "formation_energy_eV_per_atom": -0.193, "structure_is_from": "Alexandria"}, {"formula": "Zr6Cu7Zn16", "space_group": "Fm-3m", "share_of_atoms": 0.33, "formation_energy_eV_per_atom": -0.281, "structure_is_from": "the Materials Project"}, {"formula": "Cu3Zn", "space_group": "Pm-3m", "share_of_atoms": 0.258, "formation_energy_eV_per_atom": -0.076, "structure_is_by_analogy": true}], "energy_above_that_mixture_meV_per_atom": 50}, "structure": {"cell": {"a": 2.987, "c": 15.239}, "sites": [["Zr", "1a", 0, 0, 0], ["Cu", "2g", 0, 0, 0.2231], ["Cu", "2g", 0, 0, 0.4079], ["Zn", "1d", 0.5, 0.5, 0.5], ["Zn", "2h", 0.5, 0.5, 0.1313], ["Zn", "2h", 0.5, 0.5, 0.3155]], "relaxed_in": "r²SCAN", "before_relaxation": {"source": "a calculated one from the Alexandria database", "space_group": "P4/mmm", "cell": {"a": 3.011, "c": 15.62}, "sites": [["Zr", "1a", 0, 0, 0], ["Cu", "2g", 0, 0, 0.2223], ["Cu", "2g", 0, 0, 0.4072], ["Zn", "1d", 0.5, 0.5, 0.5], ["Zn", "2h", 0.5, 0.5, 0.1295], ["Zn", "2h", 0.5, 0.5, 0.3149]]}}, "notes_on_the_results": {"notes": ["No lower state came from starting with parallel or opposed spins. The first, coarse run had moments, which died in the relaxation."]}, "run_times": {"relaxation_and_ground_state": ["The learned potential PET-MAD, first guess at the structure, which DFT may not use (10 atoms): 14 s on 4 vCPUs (AMD EPYC).", "r²SCAN single point, 6 runs (10 atoms): from 14 s (64 k-points, spin-polarised) to 36 s (288 k-points, spin-polarised, light settings) on 4 vCPUs (Intel Xeon), summing to 2.3 min.", "r²SCAN single point, 4 runs (20 atoms, 144 k-points, spin-polarised, light settings): 8 to 26 s each on 16 vCPUs, summing to 78 s.", "r²SCAN relaxation, 3 runs (10 atoms): from 11 s (676 k-points, 4 steps) to 25 s (288 k-points, spin-polarised, 6 steps) on 16 vCPUs (Intel Xeon), summing to 54 s.", "r²SCAN single point with band energies (10 atoms, 324 k-points, bands at 169 k-points): 12 s on 16 vCPUs (Intel Xeon).", "Together these used 48 vCPU-minutes."]}}